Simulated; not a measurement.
{"title": "The resistivity that dilute In adds to Ru", "method": "Plane-wave PAW DFT in our DFT code, at 570 eV with a Fermi–Dirac smearing of 0.1 eV. In a small cell of 72 sites, r²SCAN relaxed each defect from one or more shaken starts with no symmetry, and the lowest end was searched for lower electronic and magnetic states in each functional but LAK, which is run without spin, and only where r²SCAN finds no moment. A moment that gains under 0.01 eV is dropped. That form, and up to two within 0.2 eV of it, were then relaxed with their symmetry held in a large cell of 216 sites at the crystal's own lattice, which chose between them. The resistivity is that of a lone defect in the infinite metal, to all orders in the large cell's self-consistent potential (on 4×4×4 k-points), and is averaged over its equivalent sites and orientations. One at.% is one defect for each 100 of the crystal's atoms. PBEsol, RPBE and LAK take the same structure, scaled to their own volume of the crystal. It's the cold, dilute limit, with no phonons, clusters or Kondo effect, and with no spin–orbit coupling unless that is named.", "our tests": "In our r²SCAN tests on about ten symmetric defects in six good metals, a denser mesh or a smearing of 0.04 eV changed the resistivity by at most 2%, and a cell of half the size by at most 4% (or 5% for one very weak scatterer). On 28 impurities' places, about twice as many fresh starts of the same kinds found nothing lower by more than about 0.01 eV, but other kinds of start often did. The functionals' spread is no bound on the error. Where H, B, C, N, O, F, P, S, Cl or Ar stands for a host atom, it was also searched from farther off that site. That found a lower form or pair at about one site in five, as their records say. Other guests had that search only in a few roomy hosts. About 600 of the searched sites also had a wider search in VASP, which led to a still lower form or pair at about 4% of them, so some of the rest probably have one too.", "lab check": "This method passed its lab check on elemental metals. The main method differed from the measured residual resistivities of 67 solutes and vacancies, in 12 elemental metals, by 30% on average, where our limit for passing is 35%. The 6 vacancies were off by a factor of 1.6 on average (5 too high), and the 12 solutes in cobalt by a factor of 1.6 on average (11 too low). The worst was a magnetic solute, too low by a factor of 4.9 in r²SCAN, but within a quarter in three other functionals. The main method differed from 6 less certain values, among them Ru's only two, by a factor of 2.3 on average. We found no measurement for Rh, Ir or a compound.", "host": {"formula": "Ru", "structure": "hcp", "space group": "P6_3/mmc (194)", "a, b and c in r²SCAN, Å": [2.705, 2.705, 4.264]}, "defects": [{"defect": "In on the Ru site", "the added resistivity in the dilute limit, in µΩ·cm per at.%, as a mean over directions": {"r²SCAN": 7.31, "PBEsol": 7.37, "RPBE": 7.41, "LAK": 7.39}, "the methods' range, as % of their mean": 1, "that resistivity along each axis, in r²SCAN": {"a": 7.9, "c": 6.14}, "that resistivity from the small cell, in r²SCAN": {"relaxed": 7.27, "with the host's atoms left on their sites": 6.87}, "the relaxed defect, in r²SCAN": {"nearest atoms' distances from it, Å (and those of their sites in the perfect crystal)": ["6 Ru at 2.72 (2.64)", "6 Ru at 2.77 (2.70)"], "largest move of a host atom, Å": 0.08, "swelling of the crystal at a fixed number of sites, Å³, from the stress": 6.1, "Bader charge, e": 0.58}, "search": {"starts": 1}}], "series": ["The resistivity of In in place of an atom in conductors for wiring", "The resistivity of foreign atoms on the Ru site of Ru"], "structures, in r²SCAN": {"crystal": {"primitive vectors, Å": [[2.7045, 0.0, 0.0], [-1.3523, 2.3422, 0.0], [0.0, 0.0, 4.2635]], "atoms, Å": ["Ru 0 1.5615 1.0659", "Ru 1.3523 0.7807 3.1976"], "supercell, in primitive vectors": [[3, -3, 0], [-3, -6, 0], [0, 0, -4]]}, "In on the Ru site": {"place in the crystal, Å": [0.0, 1.561, 1.066], "nearest atoms, from there": ["In 0 0 0", "Ru 0 1.596 -2.207", "Ru 0 1.596 2.207", "Ru 1.382 -0.798 -2.207", "Ru 1.382 -0.798 2.207", "Ru -1.382 -0.798 -2.207", "Ru -1.382 -0.798 2.207", "Ru 2.766 0.006 0", "Ru 1.388 2.393 0", "Ru -1.388 2.393 0", "Ru 1.378 -2.399 0", "Ru -1.378 -2.399 0", "Ru -2.766 0.006 0", "Ru 2.701 1.56 -2.136", "Ru 2.701 1.56 2.136", "Ru 0 -3.119 -2.136", "Ru 0 -3.119 2.136", "Ru -2.701 1.56 -2.136", "Ru -2.701 1.56 2.136", "Ru 0 0 4.265", "Ru 0 0 -4.265"]}}, "run_times": ["r²SCAN relaxation of the perfect crystal in our DFT code (2 atoms): 9 s on 8 vCPUs (AMD EPYC).", "r²SCAN relaxations from several starts, without symmetry, in our DFT code (72 atoms): 924 s on 16 vCPUs (AMD EPYC).", "r²SCAN search for lower electronic states in our DFT code (72 atoms): 860 s on 16 vCPUs (AMD EPYC).", "PBEsol stresses of the perfect crystal, for its volume, in our DFT code (2 atoms): 14 s on 8 vCPUs (AMD EPYC).", "PBEsol search for lower electronic states in our DFT code (72 atoms): 168 s on 16 vCPUs (AMD EPYC).", "RPBE stresses of the perfect crystal, for its volume, in our DFT code (2 atoms): 15 s on 8 vCPUs (AMD EPYC).", "RPBE search for lower electronic states in our DFT code (72 atoms): 288 s on 16 vCPUs (AMD EPYC).", "r²SCAN relaxation in our DFT code (216 atoms): 2,472 s on 16 vCPUs (Intel Xeon).", "r²SCAN residual resistivity in our DFT code, in which at least one calculation stopped for want of memory: 3,251 s on 16 vCPUs (Intel Xeon).", "r²SCAN residual resistivity in our DFT code (216 atoms): 557 s on 32 vCPUs (Intel Xeon).", "PBEsol residual resistivity in our DFT code (216 atoms): 1,788 s on 16 vCPUs (Intel Xeon).", "RPBE residual resistivity in our DFT code, in which at least one calculation stopped for want of memory: 383 s on 16 vCPUs (AMD EPYC).", "RPBE residual resistivity in our DFT code (216 atoms): 30 s on one H100.", "LAK stresses of the perfect crystal, for its volume, in our DFT code (2 atoms): 19 s on 8 vCPUs (AMD EPYC).", "LAK residual resistivity in our DFT code, in which at least one calculation stopped for want of memory: 274 s on 16 vCPUs (AMD EPYC).", "LAK residual resistivity in our DFT code (216 atoms): 39 s on one H100.", "r²SCAN residual resistivity in our DFT code, 2 runs (72 atoms): 186 to 486 s each on 16 vCPUs (AMD EPYC, Intel Xeon).", "r²SCAN single point on the perfect supercell in our DFT code, 2 runs (72 to 216 atoms): 18 to 61 s each on 16 vCPUs (AMD EPYC).", "PBEsol single point on the perfect supercell in our DFT code (216 atoms): 57 s on 16 vCPUs (AMD EPYC).", "RPBE single point on the perfect supercell in our DFT code (216 atoms): 56 s on 16 vCPUs (AMD EPYC).", "r²SCAN stresses of the perfect crystal, for its volume, in our DFT code (2 atoms): 17 s on 8 vCPUs (AMD EPYC)."]}